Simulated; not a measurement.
{"series": "MoOCl4* + Si* → MoOCl3* + SiCl* on Mo₃Si(110)", "what_changes": "the layer that covers the face", "about": "These values are gathered from the members' own records, and the series may have further members that aren't given here. A pair of members is compared in the methods that have both. The methods disagree on it if two put it in opposite orders, each by more than any stated margin, and it's otherwise too close to tell if one is within that margin. Signs are counted likewise. A percentage is null where the mean size is within the margin. Agreement between methods doesn't show that they're right.", "quantities": [{"quantity": "the top above the reactants, in eV", "methods_and_checks": ["Plane-wave PAW DFT. rev-vdW-DF2 made the structures and vibrations, from starts that learned potentials proposed, and r²SCAN+rVV10, optB88-vdW and RPBE are single points on those structures. optB88-vdW is close kin to rev-vdW-DF2, so their agreement shows little. RPBE has no dispersion, so it binds large fragments too weakly, to the slab and to each other. A star marks what is adsorbed. Energies are electronic, with no zero-point energy unless they say so. PET-MAD ran with D3 dispersion. A covered cell keeps its whole layer, and no barrier to getting through that is counted. Against 15 barriers of small molecules on Ru, Rh, Ir and NiAl, derived from measurements (three are those of functionals that match molecular beams, one of them RPBE), the mean absolute error was 0.41 eV (46% of the mean size) in rev-vdW-DF2, 0.50 (55%) in r²SCAN+rVV10, 0.35 (39%) in optB88-vdW and 0.16 (18%) in RPBE. On average rev-vdW-DF2 put the 7 from the gas 0.56 eV (77%) too low, the 5 splittings on the surface 0.29 eV (31%) too low and the 3 recombinations 0.28 eV (22%) too high. In rev-vdW-DF2, 29 differences between them of over 0.2 eV (0.87 on average) were 58% off, and 86% had the right sign. So rev-vdW-DF2 missed our pass mark (0.2 eV and 25%, with differences under 50% off and 85% right in sign). RPBE met it. Trends between faces are barely tested. No measured case had a halogen, a precursor or a large ligand, or was on Mo or a silicide. That check is of clean faces. Among spectators only two values were checked, water's binding among O on Ru and CO's barrier to burning among O on Rh (with 0.44 of a layer, against the measured 0.5), and the mean absolute error was 0.18 eV (20% of the mean size) in rev-vdW-DF2, 0.33 (37%) in r²SCAN+rVV10, 0.18 (21%) in optB88-vdW and 0.27 (30%) in RPBE. These are too few for a pass."], "members": [{"member": "none", "rev-vdW-DF2": 0.64, "r²SCAN+rVV10": 0.73, "optB88-vdW": 0.67, "RPBE": 0.49}, {"member": "Si*, 12 in the cell, or 8.9 a nm²", "note": "On the lowest proposed path DFT couldn't converge this step's saddle, so the barrier is only an estimate, which may be too high or too low. Its own record lists doubts.", "rev-vdW-DF2": 0.06, "r²SCAN+rVV10": 0.21, "optB88-vdW": 0.12, "RPBE": -0.36}], "agreement": {"margin": 0.05, "all methods but RPBE": {"on_each_member's_sign": {"agree": 2, "disagree": 0}, "on_each_pair's_order": {"agree": 1, "disagree": 0}}, "all methods": {"on_each_member's_sign": {"agree": 1, "disagree": 1}, "on_each_pair's_order": {"agree": 1, "disagree": 0}}, "r²SCAN+rVV10 against rev-vdW-DF2": {"on_each_member's_sign": {"agree": 2, "disagree": 0}, "on_each_pair's_order": {"agree": 1, "disagree": 0}, "mean_difference": 0.12, "mean_absolute_difference_as_percent_of_the_mean_size": 34.3, "mean_absolute_difference_in_changes_between_members_as_percent_of_their_mean_size": 10.3}, "optB88-vdW against rev-vdW-DF2": {"on_each_member's_sign": {"agree": 2, "disagree": 0}, "on_each_pair's_order": {"agree": 1, "disagree": 0}, "mean_difference": 0.045, "mean_absolute_difference_as_percent_of_the_mean_size": 12.9, "mean_absolute_difference_in_changes_between_members_as_percent_of_their_mean_size": 5.2}, "RPBE against rev-vdW-DF2": {"on_each_member's_sign": {"agree": 1, "disagree": 1}, "on_each_pair's_order": {"agree": 1, "disagree": 0}, "mean_difference": -0.285, "mean_absolute_difference_as_percent_of_the_mean_size": 81.4, "mean_absolute_difference_in_changes_between_members_as_percent_of_their_mean_size": 46.6}}}]}